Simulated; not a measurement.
{"fragment": "MoOF3", "formula": "MoOF3", "covered_by": "O*, 12 in the cell, or 10.7 a nm²", "face": "Mo(110)", "about": "Part of a network of reactions for the thermal atomic layer deposition of Mo on itself. The slab was cut from the crystal at rev-vdW-DF2's lattice (a = 3.149 Å), and is 6.7 Å thick, with its lowest 50% of atoms held. In rev-vdW-DF2's tests of this slab with Cl, CO and an adatom, a finer k-mesh than the energies' moved an energy of adsorption by up to 0.03 eV (1.5%), a wider cell (where the site was the same) by 0.02 eV (0.8%), and more held layers by 0.02 eV (0.9%), where the percentages are of those energies' mean size. ", "method": "Plane-wave PAW DFT in our DFT code. rev-vdW-DF2 made the structures and vibrations, from starts that learned potentials proposed, and r²SCAN+rVV10, optB88-vdW and RPBE are single points on those structures. optB88-vdW is close kin to rev-vdW-DF2, so their agreement shows little. RPBE has no dispersion, so it binds large fragments too weakly, to the slab and to each other. A star marks what is adsorbed. Energies are electronic, with no zero-point energy unless they say so. PET-MAD ran with D3 dispersion. The slab is Mo64, with its lowest 32 atoms held, in a cell of 1.12 nm² by 22.5 Å, with a dipole correction. Its k-mesh is 2×2 shifted for structures and 3×3 for energies, which are extrapolated from a Gaussian smearing of 0.2 eV. Each energy had a search for lower electronic states. rev-vdW-DF2's also tested for a magnet, and the other methods have spin only where it found one. In a bond or a structure the slab's atoms are marked (s) and the layer's (l), and z is from the slab's highest atom under the layer alone. Atoms count as bonded within 1.22 times the sum of their covalent radii plus 0.1 Å, and hollows of different stacking aren't told apart. Wavenumbers are with the slab held still, so by the reduced mass the stretch of a bond to one of its atoms is too low, by up to about half where that atom is much the lighter. The layer is held still too, so the stretch of a heavy atom's bond to one of its light atoms can be several times too low. The layer's copies are spectators, and whatever the equation names is added to them. Every structure has that same count, which stay whole on the slab but are arranged anew, and its energy is taken against the layer alone, as its own search arranged it, which needn't be the lowest way. What is added can squeeze the spectators into the rest of a small cell, which can cost more than on a wide face at this coverage. Only a metal atom that is added, bare or in a complex, may bond to spectators, and not if one of its ligands is their like. Any other bond to one counts as another species, and so as another step. Whether such a layer would form, or last at a process's temperature, isn't tested here.", "the_layer_alone_in_rev-vdW-DF2": {"copies_by_their_bonds": {"O to 3 Mo": 11, "O to 4 Mo": 1}}, "known_errors": ["Against 9 binding energies of H, O and small molecules on Ru, Rh and Ir, derived from measurements, the mean absolute error was 0.33 eV (29% of the mean size) in rev-vdW-DF2, 0.49 (43%) in r²SCAN+rVV10, 0.33 (29%) in optB88-vdW and 0.29 (25%) in RPBE. In rev-vdW-DF2, all of them were too strong. RPBE's error is mostly that of NH₃ and two alkanes, which it binds too weakly or not at all. In rev-vdW-DF2, 7 differences between them of over 0.2 eV (0.61 on average) were 25% off, and 100% had the right sign. So rev-vdW-DF2 missed our pass mark (0.2 eV and 25%, with differences under 50% off and 85% right in sign). Trends between faces are barely tested. No measured case had a halogen, a precursor or a large ligand, or was on Mo or a compound.", "In all 26 whole reactions that were checked against tabulated enthalpies (of metal halides, carbonyls and RuO₄), all four methods put the way from the gaseous precursor to the film too far uphill, by a mean 1.6 to 1.9 eV a molecule (47% to 57% of the mean size). Their spread doesn't show this error, and how it's shared among the steps is unknown.", "That check is of clean faces. Among spectators only two values were checked, water's binding among O on Ru and CO's barrier to burning among O on Rh (with 0.44 of a layer, against the measured 0.5), and the mean absolute error was 0.18 eV (20% of the mean size) in rev-vdW-DF2, 0.33 (37%) in r²SCAN+rVV10, 0.18 (21%) in optB88-vdW and 0.27 (30%) in RPBE. These are too few for a pass.", "A lower arrangement may exist. A fragment that is no step's reactant has seldom had such a start.", "Of 161 random states and tops on covered faces, a search twice as long from another seed found one lower by over 0.1 eV for 29 (18%), by 1.12 eV at most, and only a higher one for 25. It found one for 1 of the 2 that had none.", "In 14 random cases with no spin in the narrower cells, VASP's r²SCAN+rVV10 gave the saddles' heights over their two ends within 0.008 eV of this program's on average (1.0% of their mean size), and 0.04 eV at worst."], "search": "The learned potential PET-MAD relaxed 56 starts, and then 32 changes to the lowest. Some were set aside, as it bonded to a spectator (21 starts); it broke up (3 starts). Another learned potential relaxed the lowest again. DFT relaxed 5 of the proposed structures.", "reaction": "MoOF3(g) → MoOF3*", "its_energy_eV": {"covered": {"rev-vdW-DF2": -2.63, "r²SCAN+rVV10": -2.98, "optB88-vdW": -2.6, "RPBE": -0.85, "range": "2.13 eV, 94% of their mean size (0.38 eV without RPBE)", "signs": "agree"}, "clean": {"rev-vdW-DF2": -4.23, "r²SCAN+rVV10": -4.56, "optB88-vdW": -4.27, "RPBE": -2.89}}, "rise_from_the_clean_face_eV": {"rev-vdW-DF2": 1.6, "r²SCAN+rVV10": 1.57, "optB88-vdW": 1.67, "RPBE": 2.03, "range": "0.46 eV, 27% of their mean size (0.10 eV without RPBE)", "signs": "agree"}, "in_rev-vdW-DF2": {"bonded": "Mo to 4 Mo; F to 1 Mo (×2); O to 3 Mo", "bonded_on_the_clean_face": "Mo to 4 Mo; F to 1 Mo (×2); O to 1 Mo", "bonds_to_the_slab_Å": {"Mo1–Mo(s)": [2.52, 2.6, 3.03, 3.46], "F3–Mo(s)": [2.17], "F4–Mo(s)": [2.41], "O5–Mo(s)": [2.05, 2.13, 2.3]}, "own_bonds_Å": {"Mo1–F2": 1.85, "Mo1–F3": 2.13, "Mo1–F4": 1.95, "Mo1–O5": 2.04}, "bader_charge_e": -1.36, "bader_charges_e": {"Mo1": 1.58, "F2": -0.56, "F3": -0.68, "F4": -0.64, "O5": -1.06}, "work_function_eV": {"the_layer_alone": 5.94, "with_it": 6.43}, "wavenumbers_cm-1": "67 96 121 132 142 178 195 236 240 359 400 468 523 535 662", "to_the_nearest_spectators_Å": ["F4–O(l) 2.60", "O5–O(l) 2.70", "F4–O(l) 2.75"], "structure_Å": "Mo1 0.00 0.00 1.94; F2 -0.69 -1.15 3.22; F3 1.62 -1.38 1.79; F4 -1.23 1.47 2.32; O5 1.56 1.08 1.20; Mo(s) 1.39 -0.52 -0.19; Mo(s) 0.47 2.08 -0.21; Mo(s) -1.33 -0.65 -0.09; Mo(s) -2.23 1.98 0.18; Mo(s) 3.18 2.06 -0.10; O(l) -1.88 3.69 1.14; O(l) 0.80 3.66 1.06; O(l) -3.69 1.05 1.16"}, "run_times": ["a search for a fragment's layers with the learned potential PET-MAD (89 atoms): 1,288 s on 16 vCPUs (AMD EPYC).", "anneals by molecular dynamics, and relaxations with a learned potential, and not DFT (76 atoms): 125 s on one shared H100.", "relaxations with a learned potential, and not DFT, 2 runs (76 to 81 atoms): 1 to 2 s each on one shared H100.", "rev-vdW-DF2 relaxation of a slab in our DFT code, 10 runs (76 to 81 atoms): 40 to 157 s each on 16 vCPUs (AMD EPYC, Intel Xeon).", "rev-vdW-DF2 single point on a slab in our DFT code, with a search for lower electronic states, 3 runs (76 to 81 atoms): 17 to 745 s each on 16 vCPUs (AMD EPYC, Intel Xeon).", "a search for a fragment's poses with the learned potential PET-MAD (69 atoms): 295 s on 16 vCPUs (AMD EPYC).", "a search for a fragment's poses among spectators with the learned potential PET-MAD (81 atoms): 218 s on 16 vCPUs (Intel Xeon).", "r²SCAN+rVV10 single point on a slab in our DFT code, with a search for lower electronic states, 2 runs (76 to 81 atoms): 117 to 267 s each on 16 vCPUs (AMD EPYC, Intel Xeon).", "optB88-vdW single point on a slab in our DFT code, with a search for lower electronic states, 2 runs (76 to 81 atoms): 35 to 52 s each on 16 vCPUs (AMD EPYC).", "RPBE single point on a slab in our DFT code, with a search for lower electronic states, 2 runs (76 to 81 atoms): 31 to 32 s each on 16 vCPUs (AMD EPYC).", "rev-vdW-DF2 force constants of an adsorbate by finite differences in our DFT code (81 atoms): 501 s on 16 vCPUs (AMD EPYC)."]}